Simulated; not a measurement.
{"formula": "Ag2Al2Te3S", "space_group": "C2", "property": "point defect", "of": {"defect": "F on S's site"}, "method": {"name": "r²SCAN+rVV10 supercell at one k-point, searched from several starting structures in PBEsol, corrected for its size, and set against HSE06's band edges", "program": "VASP 6.6.1, with our DFT code for the band edges and the permittivity, and pydefect 0.10.1 for the correction", "known_error": "Twenty donors' levels were 0.15 eV from measured ones on average, but the seven deeper than 0.1 eV were 0.4 off and the worst 1.4; formation energies were 0.5 eV off for Schottky and Frenkel pairs, nearly all in halides, and a like calculation of neutral oxygen vacancies was 0.8 eV off."}, "notes": ["Charges from +1 to −1 were calculated, in a supercell of 48 atoms whose images lie 11.5 Å apart. There, at one mean-value k-point, away from Γ, VASP relaxed eleven defect structures with PBEsol, and then, with r²SCAN+rVV10, the best at each charge that the defect held. A relaxation stops, often at its first step in the second functional, once it is predicted to gain under 4 meV more in the first or 8 meV in the second, and that gain is counted. One that runs out of steps may have up to 50 meV left. The size correction (after Kumagai and Oba) uses a static permittivity of 8.9 to 9.5 by axis.", "F₂ is taken as no richer than at 1000 K and 1 bar, and all else is at 0 K.", "Only the nearest neighbours are listed, so longer bonds may be left out.", "The remaining notes are on the crystal's structure and ground state.", "r²SCAN+rVV10 puts Cu's and Ag's filled d levels too high, so such a compound's gap is typically 0.6 to 1.1 eV too narrow, and can close."], "caution": "Some of these results are doubtful; see the notes after them.", "structure": {"cell": {"a": 12.931, "b": 6.252, "c": 6.12, "beta": 116.75}, "sites": [["Ag", "4c", 0.1121, 0, 0.8313], ["Al", "4c", 0.1183, 0.4647, 0.3849], ["Te", "2a", 0, 0.7032, 0], ["Te", "4c", 0.2476, 0.2207, 0.2635], ["S", "2b", 0, 0.2751, 0.5]], "relaxed_in": "r²SCAN+rVV10", "starting_structure": "a calculated one, made by putting other elements into a structure from the Materials Project or the Crystallography Open Database and relaxing it with the learned potential PET-OMat"}, "values": {"host_band_gap_eV": 2.15, "stable_charges": [1, -1], "transition_levels": [{"charges": "+1/-1", "above_valence_band_eV": 1.05, "below_conduction_band_eV": 1.1}], "formation_energy_with_fermi_level_at_valence_band_top_eV": {"+1": 0.9, "0": 2.41, "-1": 3.0}, "formation_energy_with_fermi_level_in_mid_gap_eV": 1.92, "growth_for_these_energies": {"favours_the_defect": "most", "chemical_potentials_from_elements_at_0_K_eV": {"F": -4.84, "S": -1.36}, "in_equilibrium_with": ["the phases into which the crystal would decompose, in its place", "elemental Ag", "solid Ag₂Te from the Materials Project", "solid Al₂S₃ from the Materials Project", "solid AgAlTe₂ from the Materials Project", "solid AlF₃ from the Materials Project"]}, "capture_of_a_carrier": {"charge_before": 0, "captures": "hole", "zero_phonon_line_eV": 1.51, "relaxation_energy_eV": 0.95, "mean_phonon_energy_meV": null, "huang_rhys_factor": null, "classical_barrier_to_nonradiative_capture_eV": null, "emission_peak_if_radiative_eV": 0.56, "emission_width_at_300_K_eV": 0.53}}, "ground_state": {"method": "r²SCAN+rVV10", "program": "our DFT code", "energy_above_hull_meV_per_atom": 37, "magnetic_order": "none"}, "notes_on_the_results": {"notes": ["Aligned by the mean electrostatic potential, HSE06's valence-band top lies 0.35 eV below r²SCAN+rVV10's, and its conduction-band bottom 0.12 eV above r²SCAN+rVV10's, whose gap is 1.69 eV with the supercell's settings. These values leave out spin–orbit coupling, which narrows the ground state's gap by 0.09 eV. Unless it is said below, a deep level stays put while those edges move, so its depth changes by that edge's shift.", "The level (+1/−1) takes more than one electron at once (negative U), and there the charge 0 lies 0.46 eV higher.", "At a charge of +1, it has 2 Al at 1.86 Å, where S had 2 Al at 2.28 Å and 2 Ag at 2.55 Å (of which 2 Ag are now 4.12 to 4.16 Å away), and lies 0.9 Å off the site, and 2 Ag atoms have moved 0.9 to 1.0 Å away from the defect's site. At a charge of −1, it has 2 Al at 1.77 to 1.97 Å, where S had 2 Al at 2.28 Å and 2 Ag at 2.55 Å (of which 2 Ag are now 3.20 Å away), and lies 1.4 Å off the site, and one Al atom has moved 0.8 Å towards the defect's site.", "These energies put the crystal 37 meV per atom above its competing phases of other formulas, so it is taken as level with them, which narrows the chemical potentials' range or fixes them.", "At a charge of 0 the defect can capture a hole from the valence-band top, which frees 1.51 eV. The atoms then rearrange, by 20.5 amu^½ Å in mass-weighted distance, and give 0.95 eV to phonons, so the emission peaks at 0.56 eV. Of that relaxation, 0.03 eV is the correction for the cell's size, mostly for the ions' polarisation beyond it. The motion and its forces are only those within the cell. An atom moves by 1.5 Å or more, so that distance is too long if a like site lies nearer. By the forces that set off that motion, the phonons' mean energy is 15 meV, and so the Huang–Rhys factor is 62. That makes the band 0.28 eV wide at half its height in the cold, and 0.53 eV at 300 K. The two states' parabolas cross 0.08 eV up, which is the classical barrier to capture without light. Any error in HSE06's gap passes into these energies. This capture is at the level (+1/0), 1.51 eV above the valence-band top and 0.64 eV below the conduction-band bottom. That isn't among the levels above, since the state at a charge of 0 misses being stable by 0.46 eV where it comes nearest. In that state, with one unpaired electron and 62% of the atoms' spin on one Ag, one Te and one Al, it has 2 Al at 1.78 to 1.96 Å, where S had 2 Al at 2.28 Å and 2 Ag at 2.55 Å (of which 2 Ag are now 3.20 to 4.08 Å away), and lies 1.0 Å off the site, and 2 Ag atoms have moved 0.9 to 1.1 Å off their sites. One pair of parabolas doesn't describe so long a move, so the phonons' energy, the Huang–Rhys factor and the barrier can't be trusted. In our tests in GaN, this method's emission peaks were 0.15 to 0.9 eV too low."]}, "run_times": {"this_property": ["Our DFT code, r²SCAN single point, 2 runs (8 atoms): 8 s (48 k-points) and 11 s (180 k-points) on 4 vCPUs.", "Our DFT code, r²SCAN single point with band energies, 3 runs (8 atoms): from 8 s (48 k-points, bands at 5 k-points) to 20 s (48 k-points, bands at 106 k-points) on 4 vCPUs, summing to 36 s.", "Our DFT code, HSE06 single point with band energies (8 atoms, 50 k-points, bands at 4 k-points): 2.2 min on 16 vCPUs (AMD EPYC).", "Our DFT code, r²SCAN DFPT Γ-point phonons, permittivity and Born charges with their ground state (8 atoms, 72 k-points, further k-points of its own for the field's response): 76 s on 16 vCPUs (Intel Xeon).", "pydefect, finite-size charge corrections, 12 runs: 2 to 3 s each on 4 vCPUs (AMD EPYC), summing to 28 s.", "Its runs, timed or not, include those on the perfect crystal, and any on an element, but not those behind its hull of competing phases."]}}